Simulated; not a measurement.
{"formula": "CeNi12B6", "space_group": "Cmc2_1", "property": "a calculation that gave no result", "of": {"calculation": "magnetocrystalline anisotropy", "settings": {"functional": "r2SCAN", "self-consistent": false}}, "method": {"name": "magnetocrystalline anisotropy, for the crystal as relaxed in r²SCAN", "program": "dft"}, "notes": ["The remaining notes are on the crystal's structure and ground state.", "r²SCAN leaves the 4f electron of trivalent Ce at the Fermi level, which can make an insulator a metal. A partly filled 4f shell has several states in r²SCAN, and a calculation can end in one that is up to 0.1 eV per atom above the lowest.", "r²SCAN can give a metal moments that are too large, or that the real one lacks, and can choose the wrong order."], "caution": "The crystal's structure or ground state is in some doubt; see the notes after the results.", "structure": {"cell": {"a": 9.518, "b": 7.331, "c": 10.961}, "sites": [["Ce", "4a", 0, 0.1682, 0.0009], ["Ni", "4a", 0, 0.2227, 0.3997], ["Ni", "4a", 0, 0.4313, 0.5828], ["Ni", "8b", 0.1318, 0.342, 0.2241], ["Ni", "8b", 0.1337, 0.0132, 0.243], ["Ni", "8b", 0.1323, 0.3279, 0.7641], ["Ni", "8b", 0.1816, 0.1882, 0.562], ["Ni", "8b", 0.1911, 0.4649, 0.4318], ["B", "4a", 0, 0.1634, 0.6662], ["B", "4a", 0, 0.5133, 0.8392], ["B", "8b", 0.2059, 0.1916, 0.3773], ["B", "8b", 0.2138, 0.4627, 0.613]], "relaxed_in": "r²SCAN", "starting_structure": "a measured one from the Crystallography Open Database"}, "ground_state": {"method": "r²SCAN", "program": "dft", "energy_above_hull_meV_per_atom": 0, "magnetic_order": "antiferromagnetic", "kind_of_order_is_decided_in_this_method": false}, "notes_on_the_results": {"notes": ["The anisotropy is not settled, since a run on its k-mesh couldn't be finished in the memory that a run is given here.", "The remaining notes are on the crystal's structure and ground state.", "The magnetic order is undecided, since the lowest states are too close to rank with confidence."]}, "run_times": {"this_calculation": ["r²SCAN single point with force-theorem magnetic anisotropy, with its SCF unconverged, 2 runs (76 atoms, 54 k-points, spin-polarised): 2.7 to 6.6 h each on 16 vCPUs (Intel Xeon).", "r²SCAN single point with force-theorem magnetic anisotropy, out of memory (76 atoms, 54 k-points, spin-polarised): 12 s on 32 vCPUs (Intel Xeon).", "Together these used 150 vCPU-hours."]}}